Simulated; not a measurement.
{"formula": "Ca5Zr3F22", "space_group": "P2_12_12", "property": "refractive index and optical absorption", "method": {"name": "r²SCAN by independent particles, moved to HSE06's gap, without excitons, local fields, phonons or spin–orbit coupling", "program": "dft", "known_error": "In our tests on 54 crystals with direct gaps over 1.2 eV, it missed the refractive index measured below the gap by 3% on average, while Abbe numbers were about a quarter too high, and absorption near the edge was often only half the measured."}, "notes": ["The onsets rest on HSE06's gap, which is too narrow in such halides, and leave out excitons, which lower a real edge and so take back part of that error. In our tests on five, that gap lay from 1.5 eV under the measured edge of absorption to 0.3 above it.", "Coordinates of k are in the reciprocal axes of the conventional cell.", "The remaining notes are on the crystal's structure and ground state.", "The gap of a halide in r²SCAN is typically 25 to 35% too narrow, by our tests."], "values": {"refractive_index_at_long_wavelengths": 1.55, "electronic_permittivity": 2.39, "refractive_index_at_589_nm": 1.55, "refractive_index_at_589_nm_by_polarisation": {"along a": 1.57, "along b": 1.55, "along c": 1.54}, "birefringence_at_long_wavelengths": 0.03, "birefringence_at_589_nm": 0.03, "abbe_number": 89, "onset_of_direct_absorption_at_1_per_μm_eV": 8.08, "onset_above_band_gap_eV": 0.3, "onset_of_direct_absorption_at_10_per_μm_eV": 8.99, "direct_absorption_at_589_nm_per_μm": 0, "efficiency_of_an_ideal_solar_cell_0.5_μm_thick_by_direct_absorption_percent": 0.0}, "structure": {"cell": {"a": 7.387, "b": 9.993, "c": 9.893}, "sites": [["Ca", "2a", 0, 0, 0.0183], ["Ca", "2a", 0, 0, 0.4621], ["Ca", "2b", 0, 0.5, 0.9409], ["Ca", "4c", 0.2366, 0.2885, 0.2475], ["Zr", "2b", 0, 0.5, 0.5392], ["Zr", "4c", 0.2475, 0.2123, 0.7772], ["F", "4c", 0.0037, 0.1971, 0.8788], ["F", "4c", 0.0167, 0.6552, 0.1204], ["F", "4c", 0.0574, 0.8506, 0.2904], ["F", "4c", 0.0647, 0.1528, 0.6291], ["F", "4c", 0.0818, 0.6165, 0.3709], ["F", "4c", 0.0887, 0.3905, 0.7139], ["F", "4c", 0.2166, 0.0093, 0.8296], ["F", "4c", 0.2215, 0.6111, 0.605], ["F", "4c", 0.2254, 0.3939, 0.4684], ["F", "4c", 0.2385, 0.1127, 0.1053], ["F", "4c", 0.2409, 0.8515, 0.0671]], "relaxed_in": "r²SCAN", "starting_structure": "a measured one from the Crystallography Open Database"}, "ground_state": {"method": "r²SCAN", "program": "dft", "energy_above_hull_meV_per_atom": 0, "magnetic_order": "none"}, "notes_on_the_results": {"notes": ["Every transition is moved up by 1.57 eV, which makes the least direct gap 7.78 eV, as in HSE06. That is also its band gap.", "The transition across r²SCAN's least direct gap, at the zone-boundary point k = (0, 0, 0.5), is forbidden or nearly so: its Kane energy 2|p|²/m is under 0.01 eV. The first transition at that point whose mean Kane energy is 1 eV or more lies 2.16 eV higher.", "Some polarisation reaches 1 per μm at 8.07 eV, and at 8.26 eV all of them do, a spread of 0.20 eV. By axis, it is first reached at 8.26 eV along a, 8.07 eV along b and 8.09 eV along c.", "Up to 15 eV, the mean ε₂, smoothed, has a peak of 4.1 at 12.7 eV."]}, "run_times": {"this_property": ["HSE06 single point with band energies (60 atoms, 12 k-points, bands at 6 k-points): 79 s on 32 vCPUs (AMD EPYC).", "r²SCAN single point with independent-particle optics, 2 runs (60 atoms, 24 k-points): 73 s (1 k-point for the optics, 195 empty bands) and 19 min (254 empty bands) on 16 vCPUs (AMD EPYC).", "Together these used 6.1 vCPU-hours."]}}